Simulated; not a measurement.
{"formula": "CdSO3", "space_group": "P2_1/c", "property": "effective masses", "method": {"name": "r²SCAN without spin–orbit coupling or phonons, as the bare bands' conductivity masses, averaged over each edge's carriers at 300 K", "program": "The DFT code and BoltzTraP2 26.3.1", "known_error": "In our tests against HSE06 with spin–orbit coupling, r²SCAN's mean masses were 8% off for the electrons of 12 semiconductors and 13% off for the holes of nine, which were mostly too light."}, "notes": ["A carrier's mass is the harmonic mean over directions.", "The distance to the next band is the least at one k-point, among the states within 0.1 eV of the edge.", "Coordinates of k are in the reciprocal axes of the conventional cell.", "The remaining notes are on the crystal's structure and ground state.", "The gap in r²SCAN is typically 20 to 30% too narrow, by our tests."], "structure": {"cell": {"a": 4.457, "b": 8.681, "c": 7.203, "beta": 95.02}, "sites": [["Cd", "4e", 0.2412, 0.2107, 0.4887], ["S", "4e", 0.265, 0.5789, 0.2852], ["O", "4e", 0.0683, 0.1089, 0.1906], ["O", "4e", 0.2972, 0.0969, 0.7733], ["O", "4e", 0.286, 0.6311, 0.0814]], "relaxed_in": "r²SCAN", "starting_structure": "a calculated one from the Materials Project"}, "values": {"electron_mass_mₑ": 0.9, "electron_masses_by_direction_mₑ": {"at 5° from [10−1]": 0.7, "along b": 0.94, "at 25° from the normal to the bc plane": 1.2}, "electron_density_of_states_mass_mₑ": 1.4, "effective_density_of_conduction_states_at_300_K_per_cm3": 4.3e+19, "conduction_bottom_at": "near k = (0.2, 0, 0.29)", "distance_to_the_next_conduction_band_eV": 0.68, "hole_mass_mₑ": 1.6, "hole_masses_by_direction_mₑ": {"at 27° from [101]": 1.1, "along [10−1]": 2.0, "along b": 2.2}, "hole_density_of_states_mass_mₑ": 1.6, "effective_density_of_valence_states_at_300_K_per_cm3": 4.9e+19, "valence_top_at": "zone-boundary point k = (0.5, 0, 0)", "distance_to_the_next_valence_band_eV": 0.16}, "ground_state": {"method": "r²SCAN", "program": "dft", "energy_above_hull_meV_per_atom": 106, "magnetic_order": "none"}, "run_times": {"this_property": ["r²SCAN single point with band energies, 5 runs (20 atoms, 45 k-points): from 8 s (bands at 63 k-points) to 18 s (bands at 320 k-points) on 16 vCPUs (AMD EPYC), summing to 69 s.", "BoltzTraP2, band interpolation and Boltzmann transport (20 atoms, 4 bands, 553 irreducible k-points): 5 s on 4 vCPUs (Intel Xeon).", "Together these used 19 vCPU-minutes."]}}